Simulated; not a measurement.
{"formula": "ZrAgAu", "space_group": "Imm2", "property": "Mössbauer parameters", "of": {"nucleus": "197Au"}, "method": {"name": "r²SCAN", "program": "dft", "known_error": "Those of linear gold(I) were 11 to 38% too small, and those of square-planar gold(III) up to 1.9 mm/s off, most of all where the measured one is near zero."}, "notes": ["Spin–orbit coupling is left out, which can move the gradients at and beside Au. In our tests it moved some heavy elements' by next to nothing, and Bi's in Bi₂Se₃ by over half.", "The line was fitted to shifts from −1.47 to +2.45 mm/s, so one outside that range may be further off."], "structure": {"cell": {"a": 3.243, "b": 3.913, "c": 8.832}, "sites": [["Zr", "2a", 0, 0, 0], ["Ag", "2a", 0, 0, 0.3275], ["Au", "2a", 0, 0, 0.6651]], "relaxed_in": "r²SCAN", "starting_structure": "a calculated one from the Alexandria database"}, "values": {"sites": {"Au": {"isomer_shift_mm_per_s": null, "quadrupole_splitting_mm_per_s": 0.56, "Vzz_1e21_V_per_m2": 4.76, "asymmetry": 0.8, "Vzz_axis": "along a (towards a neighbouring Au)"}}}, "ground_state": {"method": "r²SCAN", "program": "dft", "energy_above_hull_meV_per_atom": 40, "magnetic_order": "none"}, "notes_on_the_results": {"notes": ["The parameters are for atoms at rest. Velocities are for the γ ray of 77.3 keV. The splitting has the sign of eQVzz, for the ground level's tabulated quadrupole moment Q of +547 mb (Stone, IAEA, INDC(NDS)-0833, 2021).", "At Au the isomer shift comes out as +4.42 mm/s.", "By Löwdin's projections in the DFT code, Au's d orbitals hold 9.59 electrons, and dxy + dx²−y² − (dxz + dyz)/2 − dz² is −0.05, with z along the axis of Vzz. These counts move charge from anions to cations, so they compare only between sites with like neighbours, and to about 0.03 electron. A positive imbalance makes Vzz more positive, but uneven p orbitals, which aren't counted, often outweigh it.", "The isomer shift is against a source in Pt, from the density at the nucleus by a straight line that is fitted to the measured shifts of 12 sites. It misses those by nearly a fifth of their range, so the shift isn't given as a value."]}, "run_times": {"this_property": ["r²SCAN single point with electric field gradients (3 atoms, 19,773 k-points): 2.5 min on 4 vCPUs (Intel Xeon).", "r²SCAN single point with electric field gradients on a coarser k-mesh as a check (3 atoms, 7,680 k-points): 2.3 min on 4 vCPUs (Intel Xeon).", "r²SCAN single point (3 atoms, 3,840 k-points): 34 s on 4 vCPUs (AMD EPYC).", "Together these used 22 vCPU-minutes."]}}